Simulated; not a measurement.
{"material": "amorphous Hf₄₈Y₂₅La₁₈Al₉ oxide", "nominal_atomic_percent": {"Al": 3.28, "Hf": 17.52, "La": 6.57, "O": 63.5, "Y": 9.12}, "how_its_cells_were_made": "The learned potential PET-MAD-S 1.6 cooled 6 melts of about 100 atoms (starting temperature 4000 to 4500 K) at 95 to 270 K/ps, with its pressure corrected to DFT's, to 45% of their starting temperature, and then to 300 K in a few ps. VASP, in r²SCAN+rVV10 without spin, then relaxed each glass's atoms and volume at 0 K. Springs kept the hot anions from pairing. So fast a quench leaves more disorder than a real glass has, and the composition may really crystallise or unmix.", "cell": "Number 6 of 6. One cell's values scatter about the glass's.", "atoms_in_the_cell": {"Al": 3, "Hf": 18, "La": 6, "O": 63, "Y": 9}, "structure": {"method": "A learned potential's quench, last relaxed in r²SCAN+rVV10 by our DFT code.", "cubic_cell_side_angstrom": 10.966, "positions_angstrom": {"Al": [[1.96, 1.24, 8.5], [7.5, 3.53, 6.89], [8.07, 0.61, 7.28]], "Hf": [[7.23, 9.02, 3.15], [9.45, 8.53, 1.23], [5.28, 6.47, 7.93], [4.7, 6.66, 3.16], [2.68, 3.15, 2.76], [5.38, 8.36, 0.25], [0.04, 5.84, 3.07], [2.04, 8.95, 4.55], [4.93, 10.58, 8.59], [3.76, 5.47, 0.19], [7.28, 0.45, 10.72], [10.29, 5.48, 6.96], [10.07, 9.23, 5.86], [2.68, 4.43, 8.34], [3.34, 1.53, 5.61], [9.01, 3.04, 1.86], [9.82, 2.51, 9.41], [7.67, 6.07, 1.87]], "La": [[0.52, 0.37, 2.47], [2.11, 8.41, 0.83], [7.99, 8.35, 8.62], [5.43, 9.36, 5.74], [7.42, 4.91, 9.87], [10.96, 2.45, 5.65]], "O": [[0.77, 8.13, 9.73], [4.44, 8.66, 7.88], [7.34, 4.13, 1.1], [5.61, 6.22, 1.13], [10.79, 3.5, 7.88], [2.84, 3.59, 6.45], [5.9, 1.09, 1.15], [3.12, 6.51, 1.8], [3.76, 7.41, 10.27], [0.34, 4.91, 5.13], [3.43, 10.52, 4.83], [3.76, 4.78, 3.71], [8.77, 4.41, 6.02], [9.6, 7.16, 6.02], [1.1, 4.32, 2.41], [6.35, 4.89, 7.1], [9.48, 0.43, 6.14], [6.3, 6.99, 9.57], [1.2, 7.17, 3.99], [8.82, 10.14, 2.42], [2.83, 2.61, 9.16], [8.23, 9.38, 4.97], [2.6, 1.43, 1.62], [9.87, 9.38, 7.81], [8.89, 1.6, 0.38], [8.12, 3.25, 8.53], [4.99, 8.62, 2.31], [4.06, 3.61, 1.11], [7.26, 8.23, 1.27], [6.23, 10.65, 3.78], [8.8, 6.59, 0.23], [9.25, 6.04, 8.62], [1.09, 5.86, 7.88], [2.97, 10.91, 9.13], [2.3, 9.74, 2.67], [1.26, 8.68, 6.42], [4.57, 0.66, 6.92], [8.82, 7.38, 3.04], [6.85, 10.3, 7.45], [4.53, 4.88, 9.27], [1.68, 1.14, 6.78], [6.46, 5.34, 3.48], [8.81, 9.58, 10.57], [6.33, 9.68, 10.0], [7.56, 2.42, 3.07], [4.32, 2.08, 3.79], [5.82, 1.21, 9.53], [0.12, 9.76, 0.85], [8.68, 0.76, 8.95], [6.25, 7.65, 4.23], [9.24, 4.89, 2.71], [6.63, 7.47, 6.83], [9.89, 3.94, 10.81], [0.09, 7.01, 1.37], [4.13, 10.04, 0.37], [0.24, 9.99, 4.37], [2.01, 5.13, 10.26], [3.66, 7.55, 4.73], [10.0, 1.96, 3.33], [1.76, 2.04, 4.19], [7.39, 1.91, 6.24], [3.43, 6.17, 7.25], [0.45, 1.22, 9.43]], "Y": [[2.26, 7.93, 8.17], [7.65, 6.29, 5.28], [8.19, 0.75, 4.26], [2.47, 5.6, 5.32], [4.3, 10.84, 2.58], [3.99, 1.59, 10.85], [10.67, 10.16, 9.64], [5.77, 3.37, 2.65], [10.86, 5.96, 10.25]]}}, "density": {"method": "The volume that VASP's r²SCAN+rVV10 gave after the learned potential's quench.", "known_error": "It was 4% from the measured density (root mean square) in 45 oxide glasses and dense films.", "g_per_cm3": 7.47}, "thermal_conductivity": {"method": "Calculated by the harmonic theory of Allen and Feldman, in r²SCAN+rVV10 without spin, by our plane-wave PAW DFT code. That relaxed the cell's atoms again at its volume, to 0.003 eV/Å, and found its force constants by perturbation theory, at 500 eV and Γ. They were interpolated to 4×4×4 wavevectors, with the long-ranged forces of the Born charges. A mode's diffusivity sums its couplings to the others by the heat flux, and we gave that sum's delta function a Gaussian's standard deviation of 1.1 meV, which is four spacings of the lower half of the modes. The modes have Bose–Einstein statistics, and the structure is frozen at every temperature. Anharmonicity, the long free paths of sound waves, any electrons' heat and a film's interfaces are left out.", "known_error": "It usually reads low, and it failed its check on films. For about 55 bulk oxide glasses at room temperature, it gave a median 0.8 of the measured value, and 0.65 to 1.1 for eight in ten. About a quarter of those were measured as diffusivities, which we multiplied by our own heat capacities. For 19 oxide and nitride films the median was 0.8 too, but that range was 0.5 to 1.6, and it predicted the changes between one laboratory's films no better than assuming none. In–Zn and In–Ga–Zn oxides read 0.45 to 0.75, and no oxide of Hf or Zr could be checked. Other temperatures are nearly unchecked, and the cold values can be much lower still, as Si₃N₄'s was at 100 K.", "at_300_k_w_per_m_k": 0.813, "along_x_y_and_z_at_300_k_w_per_m_k": [0.793, 0.834, 0.812], "by_temperature_w_per_m_k": {"100 K": 0.405, "150 K": 0.562, "200 K": 0.676, "250 K": 0.757, "300 K": 0.813, "400 K": 0.882, "500 K": 0.919, "600 K": 0.942}}, "dielectric_response": {"method": "Perturbation theory in r²SCAN+rVV10 by our DFT code, on a shifted 2×2×2 mesh, with the ions' part from the harmonic modes at Γ. One soft mode can dominate that part in a cell.", "known_error": "These weren't themselves checked against measurements. In 356 oxide cells both constants were a median 2% above those of a method in VASP, whose static constant erred by about 25% against measured oxides. That one was 1.6 to 1.8 times too high for five of nine films with much La or Zr, and only 0.4 to 0.6 of the four highest measured constants, those of Nb₂O₅, SrTa₂O₆, LaLuO₃ and a bismuth borate.", "electronic_dielectric_constant": 4.14, "static_dielectric_constant": 22.0, "mean_born_charges_e": {"Al": 2.85, "Hf": 4.87, "La": 4.15, "O": -2.47, "Y": 3.85}}, "notes_on_the_results": {"remarks": ["1 of the 6 melts showed Bragg peaks at first, and ended amorphous only when cooled again, faster."]}, "run_times": ["r²SCAN+rVV10 relaxation, perturbation theory with a field and Allen–Feldman sums in our DFT code (99 atoms): 819 s on 16 vCPUs (AMD EPYC)."]}